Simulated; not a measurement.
{"formula": "CdZnS2", "space_group": "Pmc2_1", "property": "infrared spectrum", "method": {"name": "r²SCAN, from the harmonic vibrations at Γ and the Born charges", "program": "dft", "known_error": "In our tests of r²SCAN on 200 measured infrared and Raman lines of 41 crystals, half of the frequencies were within 1.6% and nine in ten within 7%, soft ones worst, but no intensity was compared with a measurement."}, "notes": ["By symmetry, the optical modes are 4A2, seen in Raman spectra alone; and 7A1 + 3B1 + 7B2, seen in both Raman and infrared spectra.", "Only a few kinds of bond are examined in naming a mode's motion, so it may also stretch others.", "The lines are at their harmonic, transverse frequencies. Stability away from Γ wasn't calculated. Intensities are areas, averaged over directions and for a mole of the formula as it's written. A relative one has the largest as 100, and is null where symmetry forbids the line. Brackets give the direction of the field that is absorbed. Only the main shares of the kinetic energy are given.", "The remaining notes are on the crystal's structure and ground state.", "The gap in r²SCAN is typically 20 to 30% too narrow, by our tests."], "caution": "Some of these results are doubtful; see the notes after them.", "structure": {"cell": {"a": 3.951, "b": 6.937, "c": 6.516}, "sites": [["Cd", "2a", 0, 0.1718, 0], ["Zn", "2b", 0.5, 0.338, 0.4961], ["S", "2a", 0, 0.1803, 0.3903], ["S", "2b", 0.5, 0.3533, 0.8548]], "relaxed_in": "r²SCAN", "starting_structure": "a calculated one from the Alexandria database"}, "values": {"infrared_active_lines": 17, "strongest_line_cm-1": 243, "its_intensity_km_per_mol": 345, "total_intensity_km_per_mol": 1096, "highest_polar_longitudinal_frequency_cm-1": 333, "lines": [{"frequency_cm-1": 46, "symmetry": "A2", "relative_intensity": null, "raman_active": true, "kinetic_energy": "Cd 84%, S 16%"}, {"frequency_cm-1": 53, "symmetry": "A1 (∥ c)", "relative_intensity": 0, "raman_active": true, "kinetic_energy": "Cd 62%, Zn 20%, S 18%"}, {"frequency_cm-1": 65, "symmetry": "A2", "relative_intensity": null, "raman_active": true, "kinetic_energy": "Zn 75%, S 25%"}, {"frequency_cm-1": 70, "symmetry": "B1 (∥ a)", "relative_intensity": 0, "raman_active": true, "kinetic_energy": "Zn 47%, Cd 38%, S 15%"}, {"frequency_cm-1": 75, "symmetry": "B2 (∥ b)", "relative_intensity": 0, "raman_active": true, "kinetic_energy": "Cd 65%, Zn 21%"}, {"frequency_cm-1": 93, "symmetry": "A1 (∥ c)", "relative_intensity": 0, "raman_active": true, "kinetic_energy": "Zn 54%, Cd 34%"}, {"frequency_cm-1": 146, "symmetry": "B2 (∥ b)", "relative_intensity": 2, "raman_active": true, "kinetic_energy": "Cd 48%, Zn 42%"}, {"frequency_cm-1": 169, "symmetry": "A1 (∥ c)", "relative_intensity": 0, "raman_active": true, "kinetic_energy": "Zn 58%, Cd 39%"}, {"frequency_cm-1": 174, "symmetry": "B2 (∥ b)", "relative_intensity": 0, "raman_active": true, "kinetic_energy": "Zn 70%, Cd 25%"}, {"frequency_cm-1": 243, "symmetry": "B1 (∥ a)", "relative_intensity": 100, "raman_active": true, "kinetic_energy": "S 73%, Zn 16%", "motion": "stretches Zn–S"}, {"frequency_cm-1": 245, "symmetry": "A1 (∥ c)", "relative_intensity": 99, "raman_active": true, "kinetic_energy": "S 75%, Zn 15%"}, {"frequency_cm-1": 253, "symmetry": "A2", "relative_intensity": null, "raman_active": true, "kinetic_energy": "S 83%"}, {"frequency_cm-1": 256, "symmetry": "B2 (∥ b)", "relative_intensity": 96, "raman_active": true, "kinetic_energy": "S 72%, Zn 21%", "motion": "stretches Zn–S"}, {"frequency_cm-1": 261, "symmetry": "A2", "relative_intensity": null, "raman_active": true, "kinetic_energy": "S 76%, Zn 22%", "motion": "stretches Zn–S"}, {"frequency_cm-1": 263, "symmetry": "A1 (∥ c)", "relative_intensity": 5, "raman_active": true, "kinetic_energy": "S 79%", "motion": "stretches Zn–S"}, {"frequency_cm-1": 272, "symmetry": "B2 (∥ b)", "relative_intensity": 0, "raman_active": true, "kinetic_energy": "S 86%"}, {"frequency_cm-1": 279, "symmetry": "B1 (∥ a)", "relative_intensity": 3, "raman_active": true, "kinetic_energy": "S 85%", "motion": "stretches Zn–S"}, {"frequency_cm-1": 295, "symmetry": "A1 (∥ c)", "relative_intensity": 4, "raman_active": true, "kinetic_energy": "S 96%", "motion": "stretches Zn–S"}, {"frequency_cm-1": 307, "symmetry": "B2 (∥ b)", "relative_intensity": 3, "raman_active": true, "kinetic_energy": "S 90%", "motion": "stretches Zn–S"}, {"frequency_cm-1": 322, "symmetry": "A1 (∥ c)", "relative_intensity": 4, "raman_active": true, "kinetic_energy": "S 90%", "motion": "stretches Zn–S"}, {"frequency_cm-1": 324, "symmetry": "B2 (∥ b)", "relative_intensity": 0, "raman_active": true, "kinetic_energy": "S 96%", "motion": "stretches Zn–S"}]}, "ground_state": {"method": "r²SCAN", "program": "dft", "energy_above_hull_meV_per_atom": 13, "magnetic_order": "none"}, "notes_on_the_results": {"notes": ["The second strongest line, at 245 cm⁻¹, is 99% as strong as the strongest, so a small error could make them change places.", "The Born charges, as means over directions and each element's atoms, are 2.15 for Cd, 2.02 for Zn and −2.08 for S."]}, "run_times": {"this_property": ["r²SCAN DFPT Γ-point phonons, permittivity and Born charges with their ground state (8 atoms, 90 k-points, further k-points of its own for the field's response): 36 s on 16 vCPUs (AMD EPYC)."]}}